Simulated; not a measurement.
{"formula": "HgCdTeSe", "space_group": "R3m", "property": "point defect", "of": {"defect": "N on Te's site"}, "method": {"name": "r²SCAN+rVV10 supercell at one k-point, searched from several starting structures in PBEsol, corrected for its size, and set against HSE06's band edges", "program": "VASP 6.6.1, with our DFT code for the band edges and the permittivity, and pydefect 0.10.1 for the correction", "known_error": "Twenty-four acceptors' levels were 0.26 eV from measured ones on average, and mostly too deep; formation energies were 0.5 eV off for Schottky and Frenkel pairs, nearly all in halides, and a like calculation of neutral oxygen vacancies was 0.8 eV off; those tests had no host whose gap r²SCAN closes."}, "notes": ["Charges from +1 to −1 were calculated, in a supercell of 48 atoms whose images lie 11.8 Å apart. There, at one mean-value k-point, away from Γ, VASP relaxed eight defect structures with PBEsol, and then, with r²SCAN+rVV10, the best at each charge that the defect held. A relaxation stops, often at its first step in the second functional, once it is predicted to gain under 4 meV more in the first or 8 meV in the second, and that gain is counted. One that runs out of steps may have up to 50 meV left. The size correction (after Kumagai and Oba) uses a static permittivity of 13.4 to 15.1 by axis, from our DFT code's perturbation theory with r²SCAN. That functional gives this crystal next to no gap, so the permittivity is a rough one, from a coarse k-mesh that avoids the points of high symmetry."], "caution": "Some of these results are doubtful; see the notes after them.", "structure": {"cell": {"a": 4.474, "c": 21.856}, "sites": [["Hg", "3a", 0, 0, 0], ["Cd", "3a", 0, 0, 0.4892], ["Te", "3a", 0, 0, 0.6189], ["Se", "3a", 0, 0, 0.122]], "relaxed_in": "r²SCAN+rVV10", "starting_structure": "a calculated one from the Alexandria database"}, "values": {"stable_charges": null, "transition_levels": null, "formation_energy_with_fermi_level_at_valence_band_top_eV": null, "formation_energy_with_fermi_level_in_mid_gap_eV": null}, "ground_state": {"method": "r²SCAN+rVV10", "program": "our DFT code", "energy_above_hull_meV_per_atom": 41, "magnetic_order": "none"}, "notes_on_the_results": {"notes": ["The band edges are HSE06's, by our DFT code, 0.4 eV apart. Aligned by the mean electrostatic potential, HSE06's valence-band top lies 0.19 eV below r²SCAN+rVV10's, and its conduction-band bottom 0.21 eV above r²SCAN+rVV10's, whose gap is 0.00 eV with the supercell's settings. Since its bands meet or nearly do, r²SCAN+rVV10's edges needn't be the same states as HSE06's, so whatever rests on them is rough. Spin–orbit coupling is left out, and may narrow that gap by up to a few tenths of an eV. Unless it is said below, a deep level stays put while those edges move, so its depth changes by that edge's shift.", "The defect's levels aren't settled, since at a charge of +1 the whole cell rearranged. Started from the same rearrangement, the perfect supercell gains nothing that matters in PBEsol, so the rearrangement is the defect's own, and reaches too far for this cell.", "The study goes on without counting those runs of the defect, so none of the numbers below is settled. That leaves no calculated state at a charge of +1, though one there may be stable. It may lie far lower, so any formation energy below may be far too high, and any charge beyond those that were calculated is a guess. As the Fermi level rises through the gap, the defect's charge goes from 0 to −1. (0/−1) is shallow: no deeper state of its hole was found, and a hydrogen-like model with a calculated band mass of 0.4 free-electron masses binds it by roughly 0.026 eV.", "At a charge of −1, it has 3 Hg at 2.20 Å and 1 Cd at 2.23 Å, where Te had 3 Hg at 2.79 Å and 1 Cd at 2.83 Å.", "Formation energy, not settled: 3.68 eV with the Fermi level in mid-gap (3.86 eV at the valence-band top and 3.48 eV at the conduction-band bottom), under the conditions of growth that favour the defect most, with chemical potentials, counted from the elements at 0 K, of −1.03 eV for N and −0.32 eV for Te, in equilibrium with elemental Hg, N₂ gas at 1000 K and 1 bar and solid HgTe from the Materials Project. These energies put the crystal 41 meV per atom above its competing phases of other formulas, so it is taken as level with them, which narrows the chemical potentials' range or fixes them.", "At a charge of +1 at least one starting structure didn't settle, or rearranged the whole cell, and is left out.", "These further numbers aren't settled. A state at a charge of +1 isn't counted, since the whole cell rearranged. If it is counted, then by r²SCAN+rVV10's own states, at +1 and −1, the uncounted state at a charge of +1 misses being stable by 1.43 eV.", "With so narrow a gap in r²SCAN the bands are far from parabolic, so the band mass is rough, and so is a shallow level's depth. Only the nearest neighbours are listed, so longer bonds may be left out.", "The remaining notes are on the crystal's structure and ground state.", "The ground state's bands, in r²SCAN+rVV10, touch or overlap only slightly, and that functional can close a real gap."]}, "run_times": {"this_property": ["Our DFT code, r²SCAN single point, 2 runs (4 atoms): 7 s (108 k-points) and 29 s (1,728 k-points) on 4 vCPUs (AMD EPYC).", "Our DFT code, r²SCAN single point with band energies, 2 runs (4 atoms, 392 k-points): 11 s (bands at 3 k-points) and 26 s (bands at 180 k-points) on 4 vCPUs (AMD EPYC).", "Our DFT code, r²SCAN single point with band energies (4 atoms, 392 k-points, bands at 663 k-points): 16 s on 16 vCPUs (AMD EPYC).", "Our DFT code, HSE06 single point (4 atoms, 108 k-points): 21 s on 16 vCPUs (AMD EPYC).", "Our DFT code, HSE06 single point with band energies (4 atoms, 108 k-points, bands at 3 k-points): 17 s on 16 vCPUs (Intel Xeon 6975P-C).", "Our DFT code, r²SCAN single point with band energies (4 atoms, 196 k-points, bands at 4 k-points): 5 s on 4 vCPUs (Intel Xeon 6975P-C).", "Our DFT code, r²SCAN DFPT permittivity and Born charges with their ground state (4 atoms, 64 k-points): 6.3 min on 4 vCPUs (Intel Xeon Platinum 8124M).", "Our DFT code, r²SCAN DFPT Γ-point phonons with their ground state (4 atoms, 64 k-points): 31 s on one H100 GPU.", "pydefect, finite-size charge corrections, 8 runs: 2 to 3 s each on 4 vCPUs (AMD EPYC), summing to 18 s.", "Its runs, timed or not, include those on the perfect crystal, and any on an element, but not those behind its hull of competing phases."]}}